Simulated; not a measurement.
{"film": "amorphous Ga–Zn oxide (Ga:Zn = 1:5)", "defect": "one added H", "method": "Plane-wave PAW DFT in VASP 6.6.1, with the potentials In_d, Ga_d_GW, Zn, O and H, at 450 eV, in a periodic amorphous cell of about 72 metal atoms, made self-consistent at the one k-point (¼, ¼, ¼). Each run begins with a rough one in PBEsol, which in a charged cell gives a BRMIX warning, as it starts from neutral atoms. Every run is a single point at a structure that r²SCAN relaxed in our DFT code, in a cell that a learned potential had quenched. A defect's structure is a minimum from a search about one site. It needn't be the lowest there, nor its charge the stable one. The cell has one defect for about 100 O, and a uniform background cancels any charge. Its O are matched to the perfect film's by the least movement, which also names any vacant site, and a distance from the defect is from the nearest of that site and its H. r²SCAN and LAK are meta-GGAs, and HSE06 is a screened hybrid. A quadrupole coupling, as NMR sees it, is C_Q = eQV_zz/h, where V_zz is the largest principal value in size of the electric field gradient at the nucleus, with the atoms at rest and no spin. η is that tensor's asymmetry, from 0 to 1, and near 1 the sign of C_Q means little. Q is 2.85783 for ²H, −25.58 for ¹⁷O, 772 for ¹¹⁵In, 107 for ⁷¹Ga and 122 for ⁶⁷Zn, in mb (Pyykkö, Mol. Phys. 116, 1328, 2018), the last good to 8%. The cores are frozen, so their polarisation is left out. The atoms described are any H, any hydroxyl's O, the nearest metal to any H on metal and, where electrons are trapped, the nearby metal or pair of metals whose spheres gain most s electrons in r²SCAN. Beside an H, those must also match the metals that hold the electrons in our DFT code. If that leaves no O or no metal, the most changed one is added, which is that within 4 Å whose 1s level the defect moves most, up or down. In, Ga and Zn count as bonded to O within 2.65, 2.35 and 2.5 Å, and to H within 2.45, 2.2 and 2.25, and H to O within 1.3.", "film's_making": "The film is modelled by 7 cubic, periodic and stoichiometric cells of 150 atoms, with no surface and no hydrogen of their own. A learned potential cooled each from a melt, at 30 K/ps from 1,900 to 700 K, at no pressure. Most compositions were cooled more slowly, but those like this one then tend to crystallise. 1 more of this film's cells was dropped for beginning to crystallise. r²SCAN relaxed the cells to zero pressure, though a cube keeps a shear stress of about 1 GPa, and aged them: it put a vacancy (neutral, and +2) or a proton at each O, or a hydride beside each metal atom, relaxed, undid that and relaxed again, and kept any form that was over 0.04 eV lower with no O–O or metal–metal bond. A wider search can still find lower ones. A sputtered or ALD film isn't made so, and its structure may differ.", "known_errors": "Against PySCF's r²SCAN with all electrons in 11 small molecules, the gradients at In, Ga and Zn were on average 10 to 12% too small with the usual potentials, and 2 to 4% with semicore ones, which free the next s and p shells. With either they were about 4% too small at O, and 3% too large at H. In four cells of amorphous InGaZnO₄, semicore potentials raised In's by 10%, Ga's by 9% and Zn's by 4%. No value here is corrected for that. In five defects' cells with the usual potentials, a cutoff of 600 eV or four k-points moved an element's in r²SCAN by under 1% on average. No larger cell was tried, and no second code has repeated a film.", "lab_check": "Against seven measured couplings of Zn, Ga and O in crystalline oxides and hydroxides, r²SCAN's median miss was 20%, which misses our bar of 15%, LAK's 20% and HSE06's 18%. r²SCAN's were 20 to 26% too small at three Ga, 43% at the one Zn, and up to 17% too large at three O. With semicore potentials, which we tried afterwards, its median miss was 18%. We found none at In or H, or in a film.", "series": "Quadrupole couplings: added H atoms in amorphous Ga–Zn oxide (Ga:Zn = 1:5)", "cell": {"name": "cell 7, site 113", "atoms_with_no_defect": "Ga12 Zn60 O78", "side_Å": 12.29, "film's_density_g/cm³": 5.27}, "charge": "+1", "hydrogen_is": "a hydroxyl", "atoms_within_4_Å_of_the_defect_or_described_below,_by_their_numbers_in_this_cell,_xyz_in_Å": "H 150: 0.00 0.00 0.00; O 114: -0.20 -0.95 0.14; O 138: 1.07 1.58 0.13; Zn 58: 0.60 -1.43 1.89; Zn 49: 1.51 0.85 -1.79; Zn 54: -2.13 -1.44 -0.41; Zn 47: 1.83 -2.01 -0.61; O 93: 1.45 -0.97 -2.20; Zn 43: 2.52 0.61 1.07; Zn 13: -0.22 2.54 1.31; O 113: -2.74 0.37 -1.16; O 127: 0.06 1.88 -2.58; O 110: 1.96 -0.29 2.72; Zn 24: -3.10 1.08 0.81; O 107: -3.02 -0.83 1.39; Zn 33: 0.47 3.19 -1.23; O 136: -0.46 1.68 3.00; Zn 70: -1.74 1.17 -2.83; O 120: -2.07 2.77 0.68; O 116: 3.45 -0.81 -0.07; O 145: 1.70 -2.93 1.12; O 78: -1.60 -3.12 0.86; O 88: -0.70 -1.59 3.27; Ga 5: -2.13 -2.13 2.36; Zn 46: 0.27 -1.80 -3.49", "about_this_form": ["The perfect film here is a lower form of the cell, to which the search for this defect led."], "nuclei": [{"nucleus": "²H of atom 150", "is": "a hydroxyl's H", "neighbours_(and_how_many_O_each_metal_has)": "nearest O at 0.977 and 1.91 Å; its O has Zn at 1.98 Å (4 O), Zn at 2.07 Å (5 O), Zn at 2.40 Å (5 O)", "C_Q_MHz": {"r²SCAN": 0.258, "LAK": 0.257, "HSE06": 0.259}, "η": {"r²SCAN": 0.03, "LAK": 0.03, "HSE06": 0.03}}, {"nucleus": "¹⁷O of atom 114", "is": "a hydroxyl's O", "neighbours_(and_how_many_O_each_metal_has)": "Zn at 1.98 Å (4 O), Zn at 2.07 Å (5 O), Zn at 2.40 Å (5 O); H at 0.977 Å", "from_the_defect_Å": 0.98, "in_the_perfect_film": "Zn at 1.92 Å (4 O), Zn at 1.97 Å (4 O), Zn at 1.98 Å (5 O), Zn at 2.25 Å (5 O)", "moved_from_there_Å": 0.2, "in_the_perfect_film_in_r²SCAN": {"C_Q_MHz": -3.13, "η": 0.81}, "C_Q_MHz": {"r²SCAN": 5.23, "LAK": -5.42, "HSE06": 5.33}, "η": {"r²SCAN": 0.97, "LAK": 0.93, "HSE06": 0.97}}, {"nucleus": "⁶⁷Zn of atom 49", "is": "the most changed metal within 4 Å", "neighbours": "O at 1.86, 1.95, 1.96 and 2.10 Å; nearest metal Zn at 2.62 Å", "from_the_defect_Å": 2.49, "in_the_perfect_film": "O at 1.91, 1.97, 1.97 and 2.01 Å; nearest metal Zn at 2.71 Å", "moved_from_there_Å": 1.18, "in_the_perfect_film_in_r²SCAN": {"C_Q_MHz": 33.0, "η": 0.17}, "C_Q_MHz": {"r²SCAN": 25.7, "LAK": 26.1, "HSE06": 26.1}, "η": {"r²SCAN": 0.52, "LAK": 0.52, "HSE06": 0.55}}], "other_atoms_within_4_Å": {"columns": "the atom (and its neighbours), its distance from the defect in Å, C_Q in MHz in the perfect film in r²SCAN, the same here in r²SCAN, LAK and HSE06, and η here in r²SCAN", "rows": ["O 138 (Zn4) 1.91 3.61 4.25 4.04 4.36 0.76", "Zn 58 (4 O) 2.45 21.9 17.2 17.5 17.6 0.73", "Zn 54 (5 O) 2.60 -12.9 15.6 16.2 15.8 0.42", "Zn 47 (5 O) 2.78 23.2 -26.0 -26.5 -27.1 0.69", "O 93 (Zn4) 2.80 2.02 2.03 1.91 2.05 0.83", "Zn 43 (4 O) 2.81 11.0 11.5 11.7 11.7 0.37", "Zn 13 (4 O) 2.86 11.0 8.3 8.5 8.9 0.49", "O 113 (Zn4, was Zn5) 2.99 2.95 2.69 2.57 2.79 0.70", "O 127 (Zn4) 3.19 3.21 1.83 1.77 1.87 0.86", "O 110 (GaZn3) 3.37 -2.69 -2.51 -2.41 -2.61 0.34", "Zn 24 (4 O) 3.38 29.5 30.3 30.9 30.7 0.15", "O 107 (GaZn3) 3.43 -4.01 -3.93 -3.74 -4.04 0.47", "Zn 33 (4 O) 3.45 38.4 35.9 36.5 36.3 0.50", "O 136 (Zn3) 3.47 5.10 5.15 4.79 5.33 0.42", "Zn 70 (5 O) 3.52 14.8 -11.6 -11.9 -12.1 0.48", "O 120 (Zn4) 3.52 0.54 -0.55 -0.50 -0.61 0.79", "O 116 (GaZn3) 3.54 2.39 2.50 2.46 2.57 0.65", "O 145 (Zn4) 3.57 -2.49 -2.36 -2.30 -2.43 0.76", "O 78 (GaZn3) 3.61 -1.96 -1.93 -1.85 -1.98 0.32", "O 88 (GaZn2) 3.71 4.41 4.34 4.05 4.46 0.51", "Ga 5 (4 O) 3.83 16.8 -17.3 -17.3 -18.0 0.99", "Zn 46 (4 O) 3.93 23.1 22.7 23.2 22.9 0.27"]}, "run_times": ["r²SCAN ground state, with core levels and field gradients, in VASP, 2 runs (150 to 151 atoms): 443 to 504 s each on 16 vCPUs (AMD EPYC).", "LAK ground state, with core levels and field gradients, in VASP (151 atoms): 476 s on 16 vCPUs (Intel Xeon).", "HSE06 ground state, with core levels and field gradients, in VASP (151 atoms): 2,676 s on 16 vCPUs (AMD EPYC)."]}